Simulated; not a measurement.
{"formula": "NaNi2NpO6", "space_group": "R3", "property": "refractive index and optical absorption", "method": {"name": "r²SCAN+U by independent particles, moved to HSE06's gap, without excitons, local fields, phonons or spin–orbit coupling", "program": "dft", "known_error": "We have no test on magnets, and in our tests on 54 other crystals with direct gaps over 1.2 eV, it missed the refractive index measured below the gap by 3% on average."}, "notes": ["Spin–orbit coupling, which is left out, narrows the band gap by an estimated 0.18 eV, and may move the onsets by as much.", "The onsets share the error of HSE06's gap. In our tests on 44 magnetic insulators of 3d metals, HSE06 missed the measured gap, mostly an edge of absorption, by 0.7 eV on average, and was usually too wide.", "The remaining notes are on the crystal's structure and ground state.", "In our tests on oxides of divalent Mn or Ni, the gap in r²SCAN with a U was mostly too narrow, by up to 1.8 eV.", "With spin–orbit coupling a gap in r²SCAN+U is usually too narrow, so it needn't be nearer the real one than the gap without.", "r²SCAN+U can choose the wrong magnetic order, or give one to a crystal that really has none."], "caution": "Some of these results are doubtful; see the notes after them.", "structure": {"cell": {"a": 5.28, "c": 14.531}, "sites": [["Na", "3a", 0, 0, 0], ["Ni", "3a", 0, 0, 0.1995], ["Ni", "3a", 0, 0, 0.7137], ["Np", "3a", 0, 0, 0.5158], ["O", "9b", 0.0073, 0.3365, 0.7814], ["O", "9b", 0.0664, 0.7091, 0.2716]], "relaxed_in": "r²SCAN+U (U = 2.4 eV on Ni)", "starting_structure": "a calculated one from the Alexandria database"}, "values": {"refractive_index_at_long_wavelengths": 2.26, "electronic_permittivity": 5.09, "refractive_index_at_589_nm": 2.4, "refractive_index_at_589_nm_by_polarisation": {"across c": 2.42, "along c": 2.37}, "birefringence_at_long_wavelengths": 0.031, "birefringence_at_589_nm": 0.046, "abbe_number": null, "onset_of_direct_absorption_at_1_per_μm_eV": 2.48, "onset_above_band_gap_eV": 0.03, "onset_of_direct_absorption_at_10_per_μm_eV": 3.3, "direct_absorption_at_589_nm_per_μm": 0, "efficiency_of_an_ideal_solar_cell_0.5_μm_thick_by_direct_absorption_percent": 9.9}, "ground_state": {"method": "r²SCAN+U", "program": "dft", "energy_above_hull_meV_per_atom": 116, "magnetic_order": "antiferromagnetic"}, "notes_on_the_results": {"notes": ["Every transition is moved up by 1.55 eV, which makes the least direct gap 2.48 eV, as in HSE06. The band gap in HSE06 is 2.45 eV, and without phonons nothing is absorbed between the two.", "The transition across r²SCAN+U's least direct gap is forbidden or nearly so: its Kane energy 2|p|²/m is under 0.01 eV. No transition at that point up to 3.0 eV higher has a mean Kane energy of 1 eV.", "The polarisations' onsets lie close together: their spread, from where one reaches 1 per μm to where all do, is 0.04 eV.", "Up to 9 eV, the mean ε₂, smoothed by 0.1 eV, has peaks of 4.1 at 3.5 eV, 4.3 at 3.9 eV, 6.7 at 6.5 eV and 4.1 at 8.7 eV.", "The mean index rises by 0.0783 from 656 to 486 nm, for an Abbe number of 17.9, which doesn't count, since the crystal absorbs at or near those wavelengths.", "Sunlight (AM1.5G) offers 6.9 mA/cm² above the band gap of 2.45 eV, of which a film 500 nm thick on a mirror, with no reflection at its front, absorbs 5.0. With only the radiative loss of a perfect absorber with that gap, a film's efficiency would be 9.9%. That is as uncertain as the absorption near the edge.", "The shift exceeds the gap that it corrects, so the strength of the absorption near the edge is uncertain. Where that absorption is strong, the index is uncertain too, even at long wavelengths. In a magnet one shift for all transitions is crude, and those within an ion's own shell, which colour many such crystals, are missing. If p, d or f levels of Np form a band edge, spin–orbit coupling mixes them, which can brighten a weak or forbidden transition, though not one that parity forbids. r²SCAN+U misplaces the f levels of Np, so the transitions from or to them are unreliable."]}, "run_times": {"this_property": ["HSE06 single point (20 atoms, 32 k-points, spin-polarised): 4.7 min on 16 vCPUs (Intel Xeon).", "r²SCAN+U single point with independent-particle optics, 2 runs (20 atoms, 196 k-points, spin-polarised): 2.0 min (1 k-point for the optics, 70 empty bands) and 33 min (98 empty bands, k·p interpolation between the k-points) on 16 vCPUs (Intel Xeon).", "Together these used 11 vCPU-hours."]}}